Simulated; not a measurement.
{"formula": "MgTiCu2", "space_group": "P4/mmm", "property": "orbital make-up of the electronic states", "method": {"name": "r²SCAN, with Löwdin's projections of the states", "program": "our DFT code", "known_error": "In our tests on 61 crystals, our DFT code and VASP agreed within 0.05 eV on a centre and 1 point on a share nine times in ten, but another choice of orbitals often changes a share by 10 to 60% of itself, and typically moves a centre by 0.1 eV, or by 0.3 for an early metal's d and 0.7 for a metal's p."}, "notes": ["Our DFT code projects the states on free atoms' orbitals, made orthogonal by Löwdin's method, and our own script averages over energy, so counts and shares are approximate.", "A shell's centre is the mean energy of the middle 80% of its filled states, over all its element's atoms, and its marks are the means around their 10% and 90% points. Its count includes its share of the bonds, so a formally empty shell has one too.", "Energies are from the Fermi level, and states are counted down to −12 eV, or −17 for Ti 3d. A shell may have gaps between its marks, so its centre is a mean and needn't be a level. Weight in a distant band can pull a mark far out, and the centre too.", "Densities of states are of both spins, and are converged to about 5%, except beside narrow peaks and in dips. Those at the Fermi level are averaged over about 0.1 eV, so beside a steep edge they take in its tail.", "The rest of the states lies in shells that aren't named, such as most elements' outer s, or in no orbital, as between the atoms. Most metals' empty p shells aren't projected on, so their neighbours' counts and shares take in part of that weight.", "The remaining notes are on the crystal's structure and ground state.", "r²SCAN can give a metal moments that are too large, or that the real one lacks, and can choose the wrong order."], "caution": "The crystal's structure or ground state is in some doubt; see the notes after the results.", "values": {"filled_shells": {"Ti 3d": {"electrons_per_atom": 3.1, "centre_eV": -1.83, "lower_mark_eV": -4.3, "upper_mark_eV": -0.2}, "Cu 3d": {"electrons_per_atom": 9.7, "centre_eV": -3.43, "lower_mark_eV": -4.1, "upper_mark_eV": -2.7}}, "states_at_the_fermi_level_per_eV_per_atom": 0.52, "mean_states_per_eV_per_atom_in_ranges_from_the_fermi_level": {"−1.5 to 0 eV": 0.57, "−0.3 to 0 eV": 0.6, "0 to 0.3 eV": 0.5, "0 to 1.5 eV": 0.68}, "shares_at_the_fermi_level_percent": {"Ti 3d": 59, "Cu 3d": 10, "the rest": 31}, "states_at_the_fermi_level_per_eV_per_atom_of_its_element": {"Ti 3d": 1.22, "Cu 3d": 0.1}}, "structure": {"cell": {"a": 3.07, "c": 6.305}, "sites": [["Mg", "1a", 0, 0, 0], ["Ti", "1b", 0, 0, 0.5], ["Cu", "2h", 0.5, 0.5, 0.2712]], "relaxed_in": "r²SCAN", "starting_structure": "a calculated one from the Alexandria database"}, "ground_state": {"method": "r²SCAN", "program": "our DFT code", "energy_above_hull_meV_per_atom": 48, "magnetic_order": "antiferromagnetic", "kind_of_order_is_decided_in_this_method": false}, "notes_on_the_results": {"notes": ["Within 1.5 eV of the Fermi level the density of states, per eV and atom and averaged over about 0.1 eV, is highest (1.02) at the upper end of that range. Within 1.5 eV of the Fermi level it is lowest (0.42) at −1.20 eV.", "The remaining notes are on the crystal's structure and ground state.", "The magnetic order is undecided, since the lowest states are too close to rank with confidence."]}, "run_times": {"this_property": ["Our DFT code, r²SCAN single point with density of states (16 atoms, 432 k-points, 1,323-point k-mesh for the density of states, spin-polarised): 1.9 min on 16 vCPUs (Intel Xeon)."]}}